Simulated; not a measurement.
{"formula": "MoFe2B4", "space_group": "Immm", "property": "magnetic moments under pressure", "method": {"name": "r²SCAN, from cells of slightly less and more volume with the shape and atoms relaxed, at 0 K", "program": "dft", "known_error": "In our tests of r²SCAN on three strongly magnetic metals, the net moment's fall with pressure was within 12% of the measured one in two of them, but three times too small in YFe₂, and in 29 crystals whose d ln m/d ln V was 1 or more, another meta-GGA found no magnetic order in half, and typically differed by a factor of two in the rest."}, "notes": ["The remaining notes are on the crystal's structure and ground state.", "r²SCAN puts the magnetic metals Cr, Fe and Co too low in energy beside many of their compounds, so one that has been made can seem unstable, most of all where that element is among its competing phases.", "r²SCAN can give a metal moments that are too large, or that the real one lacks, and can choose the wrong order."], "caution": "The crystal's structure or ground state is in some doubt; see the notes after the results.", "values": {"log_moment_slope_with_log_volume": 2.36, "hydrostatic_bulk_modulus_GPa": 260}, "structure": {"cell": {"a": 2.968, "b": 3.103, "c": 12.72}, "sites": [["Mo", "2a", 0, 0, 0], ["Fe", "4j", 0.5, 0, 0.1842], ["B", "4i", 0, 0, 0.4273], ["B", "4j", 0.5, 0, 0.3504]], "relaxed_in": "r²SCAN", "starting_structure": "a calculated one from the Materials Project"}, "ground_state": {"method": "r²SCAN", "program": "dft", "energy_above_hull_meV_per_atom": 30, "magnetic_order": "antiferromagnetic"}, "notes_on_the_results": {"notes": ["With 2% less and more volume (steps of 0.02 in ln V), and the shape and atoms relaxed, in the same magnetic order, the pressure changes by +5.44 and −4.96 GPa, which is a bulk modulus of 260 GPa. Each 1% of volume changes a by 0.30%, b by 0.35% and c by 0.35%.", "The integral of the spin density's size, which is 0.65 μB per atom, changes by −4.79% when squeezed and by +4.66% when stretched, so d ln m/d ln V is 2.36.", "The remaining notes are on the crystal's structure and ground state.", "In its magnetic order, a distortion strains the crystal by up to 0.2%, which is averaged out in the structure that is given."]}, "run_times": {"this_property": ["r²SCAN relaxation in a fixed cell, 7 runs (14 atoms, 864 k-points, spin-polarised): from 27 s (1 step) to 92 s (4 steps) on 16 vCPUs, summing to 5.6 min."]}}